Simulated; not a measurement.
{"formula": "NdRhIn5", "space_group": "P4/mmm", "property": "optical response and colour of a metal", "method": {"name": "r²SCAN", "program": "our DFT code", "known_error": "In our tests on 21 metals, its reflectance near 633 nm missed the measured one by 4 percentage points in the median, but by 19 to 28 in copper, TiN and AuAl₂, and in an earlier test by 38 in VN."}, "notes": ["The spectrum is that of independent particles, without local fields or spin–orbit coupling. The free electrons' damping isn't calculated, but taken as 0.1 eV. The transitions between bands are smeared by 0.1 eV, and their lifetimes, which would smooth peaks and dips, are left out.", "A reflectance is a flat surface's at normal incidence, and the colour is that of its mirror reflection in daylight. They and ε are means over polarisations. The film is free-standing and has that mean ε, and the sunlight is AM1.5G. The sphere is far smaller than the wavelength, and a value for a range is a mean over photon energy.", "The 4f electrons of Nd are held in the core, so every transition from or to them is missing.", "The lowest plasmon is taken as the first energy at which ε₁ rises through zero with an ε₂ under 2, or under 5 if that zero is sharp. The strongest peak of energy loss can lie far higher. Over 8 eV ε₁ often grazes zero, so the plasmon can be many eV wide, and another zero could have counted. Its energy hasn't been tested against measurement.", "The remaining notes are on the crystal's structure and ground state.", "Nd is calculated as trivalent, with its 4f electrons held in the core, so their moment and levels are left out. Its PAW file is pslibrary's, regenerated with an added f projector that was set by agreement with VASP."], "values": {"unscreened_plasma_energy_of_free_electrons_eV": 4.88, "least_unscreened_plasma_energy_over_polarisations_eV": 4.14, "polarisation_of_plasmon_and_onset": "across c", "lowest_plasmon_eV": 12.28, "interband_onset_eV": null, "reflectance_percent": {"450 nm": 58, "550 nm": 60, "633 nm": 58, "650 nm": 58}, "permittivity_at_633_nm": {"ε1": 0.52, "ε2": 26}, "interband_ε2": {"0.5 eV": 33, "0.75 eV": 31, "1 eV": 28, "1.25 eV": 24, "1.5 eV": 25, "2 eV": 25, "3 eV": 13, "5 eV": 6.7}, "colour_CIELAB": {"L*": 82, "a*": -2, "b*": 1, "C*": 3}, "sunlight_absorbed_by_an_opaque_piece_percent": 40, "daylight_through_a_10_nm_film_percent": 17, "width_of_hyperbolic_range_eV": 0.0, "absorption_of_a_small_sphere_in_water_um2_per_um3": {"400 to 700 nm": 14, "700 to 1350 nm": 5.0}, "mean_interband_ε2_from_800_to_2500_nm": 28}, "structure": {"cell": {"a": 4.659, "c": 7.569}, "sites": [["Nd", "1a", 0, 0, 0], ["Rh", "1b", 0, 0, 0.5], ["In", "1c", 0.5, 0.5, 0], ["In", "4i", 0, 0.5, 0.3057]], "relaxed_in": "r²SCAN", "starting_structure": "a calculated one from the Materials Project"}, "ground_state": {"method": "r²SCAN", "program": "our DFT code", "energy_above_hull_meV_per_atom": 0, "magnetic_order_without_4f_moments": "none"}, "notes_on_the_results": {"notes": ["The free electrons' plasma energy is 4.88 eV (5.2 across c and 4.1 along c). The plasmon is given for light polarised across c, where the crystal conducts best. That polarisation's ε₁ first rises through zero at 1.38 eV, but with an ε₂ of 25 that is too damped to count as a plasmon. The lowest zero that is sharp, or has little loss, is the plasmon at 12.28 eV.", "For light polarised across c, the ε₂ of the transitions between bands is already over 1 at 0.3 eV, the lowest energy that is looked at, so no onset is given. A clear window, in which it stays under 1 just above the plasmon, is looked for only where the plasmon lies under 5 eV.", "At 633 nm, by axis, ε is −3.1 + 22i across c and 7.8 + 34i along c.", "The absorption of a small sphere of it in water has no strong, clear peak between 0.5 and 5 eV, but rises to 79 μm² per μm³ by 5 eV. The sphere's plasmon needs ε₁ near −3.5 and a small ε₂.", "From 1.48 eV to 2.16 eV, ε₁ is negative for one polarisation and positive for another, and that is the widest of several such stretches. But to count as hyperbolic it has to be larger in size than ε₂ in both, and no such range is 0.05 eV wide. Within that stretch it comes nearest at 1.84 eV, where ε is −3.5 + 23i across c and 10 + 32i along c."]}, "run_times": {"this_property": ["Our DFT code, r²SCAN single point with independent-particle optics (7 atoms, 384 k-points, 57 empty bands): 8.3 min on 4 vCPUs (AMD EPYC)."]}}